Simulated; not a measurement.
{"formula": "GdSBr", "space_group": "P2_1/c", "property": "Mössbauer parameters", "of": {"nucleus": "155Gd"}, "method": {"name": "r²SCAN+rVV10", "program": "dft", "known_error": "In our tests its isomer shifts missed 17 measured ones by 0.02 mm/s on average, of a range of 0.7."}, "notes": ["The parameters are for atoms at rest. Velocities are for the γ ray of 86.5 keV. The coupling is eQVzz, for the ground level's tabulated quadrupole moment Q of +1270 mb (Stone, IAEA, INDC(NDS)-0833, 2021).", "The isomer shift is against a source in SmPd₃, from the density at the nucleus by a straight line that is fitted to the measured shifts of 17 sites. Thirteen of those sites are in closely related silicides, and none is in an oxide. In our tests on three metals, Vzz was 0.4 to 1.6 times the measured one.", "Spin–orbit coupling is left out, which can move the gradients at and beside Gd. In our tests it moved some heavy elements' by next to nothing, and Bi's in Bi₂Se₃ by over half.", "The gradients are those of the magnetic state, whose order, uneven filling of the orbitals or slight distortion can give a site a gradient or an asymmetry that the structure's symmetry forbids.", "The remaining notes are on the crystal's structure and ground state.", "The gap in r²SCAN+rVV10 is typically 20 to 30% too narrow, by our tests.", "r²SCAN+rVV10 can choose the wrong magnetic order, or give one to a crystal that really has none."], "caution": "The crystal's structure or ground state is in some doubt; see the notes after the results.", "values": {"sites": {"Gd": {"isomer_shift_mm_per_s": 0.56, "quadrupole_coupling_mm_per_s": 4.09, "Vzz_1e21_V_per_m2": 9.29, "asymmetry": 0.78, "Vzz_axis": "at 56° to its shortest bond (to S)"}}}, "structure": {"cell": {"a": 6.783, "b": 6.93, "c": 6.786, "beta": 99.21}, "sites": [["Gd", "4e", 0.1803, 0.0372, 0.2903], ["S", "4e", 0.0577, 0.7393, 0.5077], ["Br", "4e", 0.4161, 0.117, 0.7126]], "relaxed_in": "r²SCAN+rVV10", "starting_structure": "a calculated one from the Materials Project"}, "ground_state": {"method": "r²SCAN+rVV10", "program": "dft", "energy_above_hull_meV_per_atom": 0, "magnetic_order": "antiferromagnetic", "kind_of_order_is_decided_in_this_method": false}, "notes_on_the_results": {"notes": ["No hyperfine field is given, since in our tests at Eu and Gd its contact part was 3 to 8 times the whole measured field.", "The remaining notes are on the crystal's structure and ground state.", "The magnetic order is undecided, since the lowest states are too close to rank with confidence."]}, "run_times": {"this_property": ["r²SCAN+rVV10 single point with electric field gradients (12 atoms, 126 k-points, spin-polarised): 1.7 min on 16 vCPUs (Intel Xeon)."]}}